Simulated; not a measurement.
{"formula": "Co3SnC", "space_group": "Pm-3m", "property": "magnetic ground state among collinear orders", "method": {"name": "r²SCAN", "program": "dft", "known_error": "On metals of V to Ni other than oxides and halides in our tests, it told rightly whether a magnet has a net moment or is an antiferromagnet in 82 of 96, made strong magnets' net moments 14% too large on average, and gave moments to 13 of 22 that have no magnetic order. Its competing phases and elements may have used one too. Put on one zero, their energies agreed within 0.13 meV per atom in nine of ten, but about one magnetic run in fifty ended in another state."}, "notes": ["The moments are spins alone, and a site's is that within a sphere whose radius is about 0.4 of its atom's shortest bond.", "The values with spin–orbit coupling rest on a further run, with no atom moved and the spins started along c. All the others leave it out.", "Moments that are too large can reverse the polarisation's sign, as they do in iron.", "r²SCAN puts the magnetic metals Cr, Fe and Co too low in energy beside many of their compounds, so one that has been made can seem unstable, most of all where that element is among its competing phases. r²SCAN puts grey tin, the reference for Sn, about 0.1 eV per atom too far below white tin, the metal (against the real difference in Mehl et al., arXiv:2010.07168). So a metal's formation energy can be about 0.1 eV too high for each Sn atom, as our fit to measured intermetallics also finds, with a wide scatter. That changes its energy above the hull only where elemental Sn is a competing phase.", "In our tests r²SCAN made most magnetic metals' net moments too large, a few by over half. A weak moment can be several times too large, and even a large one may not be real."], "caution": "Some of these results are doubtful; see the notes after them.", "values": {"magnetic_order": "ferromagnetic", "kind_of_order_is_decided_in_this_method": true, "net_moment_μB_per_formula_unit": 2.89, "magnetisation_T": 0.6, "site_moments_μB": {"Co": 0.97, "C": 0.05}, "spin_polarisation_at_fermi_level_percent": -43, "with_spin_orbit": {"sizes_of_spin_moments_μB": {"Co": 0.97}, "net_spin_moment_μB_per_formula_unit": 2.91}, "without_it_on_the_same_k_points": {"sizes_of_spin_moments_μB": {"Co": 0.98}, "net_spin_moment_μB_per_formula_unit": 2.92}, "list_of_orders": [{"order": "parallel spins", "energy_meV_per_magnetic_atom": 0}, {"order": "parallel spins on Co with the smaller Co opposed (0.4 to 1.3 μB on Co)", "energy_meV_per_magnetic_atom": 22}, {"order": "spins opposed in 1/4 of the Co–Co pairs at 2.70 Å and half of the bridged Co–Co pairs at 3.82 Å", "energy_meV_per_magnetic_atom": 45}]}, "structure": {"cell": {"a": 3.825}, "sites": [["Co", "3c", 0, 0.5, 0.5], ["Sn", "1a", 0, 0, 0], ["C", "1b", 0.5, 0.5, 0.5]], "relaxed_in": "r²SCAN", "starting_structure": "a calculated one from the Materials Project"}, "ground_state": {"method": "r²SCAN", "program": "dft", "energy_above_hull_meV_per_atom": 148}, "notes_on_the_results": {"notes": ["By their coarse meshes of k-points, the list's energies can be several meV off.", "The polarisation is averaged over about 0.1 eV, and is negative since it favours the minority spin.", "This is the lowest state found from seven collinear starts. The list's distances and energies, per Co, are from rougher runs with fewer k-points, on the structure relaxed from parallel spins. With the two compared states relaxed and with the full k-points, the best other state (spins opposed in 1/3 of the Co–Co pairs at 2.70 Å and 1/3 of bridged Co–Co at 3.82 Å) lies 46 meV per Co higher. The list leaves out further states, from +47 up."]}}